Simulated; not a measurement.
{"formula": "CsYVBr6", "space_group": "P312", "property": "magnetic ground state among collinear orders", "method": {"name": "r²SCAN+U+rVV10 (U = 1 eV on V)", "program": "dft", "known_error": "On oxides and halides with a U in our tests, it told rightly whether a magnet has a net moment or is an antiferromagnet in 158 of 184, missed measured ordered moments by 0.3 μB on average, and gave an order to 10 of 11 that really have none. Its competing phases and elements may have used any of our builds. Put on one zero, their energies agreed within 0.13 meV per atom in nine of ten, but about one magnetic run in fifty ended in another state."}, "notes": ["The moments are spins alone, and a site's is that within a sphere whose radius is about 0.4 of its atom's shortest bond.", "In our tests on five chlorides and bromides, the gap in r²SCAN with a U was up to 1.5 eV too narrow."], "caution": "Some of these results are doubtful; see the notes after them.", "structure": {"cell": {"a": 6.955, "c": 8.186}, "sites": [["Cs", "1a", 0, 0, 0], ["Y", "1d", "1/3", "2/3", 0.5], ["V", "1f", "2/3", "1/3", 0.5], ["Br", "6l", 0.3685, 0.0146, 0.3083]], "relaxed_in": "r²SCAN+U+rVV10 (U = 1 eV on V)", "starting_structure": "a calculated one from the Alexandria database"}, "values": {"magnetic_order": "ferromagnetic", "kind_of_order_is_decided_in_this_method": false, "net_moment_μB_per_formula_unit": 3.0, "magnetisation_T": 0.1, "site_moments_μB": {"V": 2.59}, "list_of_orders": [{"order": "spins opposed in none of the V–V pairs at 6.96 Å and all at 8.19 Å", "energy_meV_per_magnetic_atom": 0.0}, {"order": "parallel spins", "energy_meV_per_magnetic_atom": 0}, {"order": "spins opposed in 2/3 of the V–V pairs at 6.96 Å and all at 8.19 Å", "energy_meV_per_magnetic_atom": 0.2}, {"order": "spins opposed in 2/3 of the V–V pairs at 6.96 Å and none at 8.19 Å", "energy_meV_per_magnetic_atom": 0.2}]}, "ground_state": {"method": "r²SCAN+U+rVV10", "program": "dft", "energy_above_hull_meV_per_atom": 51}, "notes_on_the_results": {"notes": ["By their coarse meshes of k-points, the list's energies can be several meV off.", "The lowest orders that were compared lie within 1 meV per magnetic atom of each other, so in this method the crystal would order only below about 10 K, if at all, unless other pairs of spins couple more strongly.", "The magnetic order is undecided, since the lowest states are too close to rank with confidence. One of them has opposed spins and no net moment, and the values are for another.", "This is the lowest state found from five collinear starts. The list's distances and energies, per V, are from rougher runs with fewer k-points, on the structure relaxed from parallel spins. With the full k-points, and relaxed only where that promised a gain, the best other state lies within 0.1 meV per V of it. The list leaves out the state without moments, which lies at +3246."]}}